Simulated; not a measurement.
{"formula": "Rb3Mg2Br7", "space_group": "Cmmm", "property": "effective masses", "method": {"name": "r²SCAN+rVV10 without spin–orbit coupling or phonons, as the bare bands' conductivity masses, averaged over each edge's carriers at 300 K", "program": "The DFT code and BoltzTraP2 26.3.1", "known_error": "In our tests against HSE06 with spin–orbit coupling, r²SCAN's mean masses were 8% off for the electrons of 12 semiconductors and 13% off for the holes of nine, which were mostly too light."}, "notes": ["A carrier's mass is the harmonic mean over directions.", "The distance to the next band is the least at one k-point, among the states within 0.1 eV of the edge.", "Coordinates of k are in the reciprocal axes of the conventional cell.", "The remaining notes are on the crystal's structure and ground state.", "The gap of a halide in r²SCAN+rVV10 is typically 25 to 35% too narrow, by our tests."], "caution": "The crystal's structure or ground state is in some doubt; see the notes after the results.", "structure": {"cell": {"a": 5.362, "b": 26.689, "c": 5.197}, "sites": [["Rb", "2a", 0, 0, 0], ["Rb", "4i", 0, 0.186, 0], ["Mg", "4j", 0, 0.3983, 0.5], ["Br", "2c", 0.5, 0, 0.5], ["Br", "4i", 0, 0.4023, 0], ["Br", "4j", 0, 0.0968, 0.5], ["Br", "4j", 0, 0.3006, 0.5]], "relaxed_in": "r²SCAN+rVV10", "starting_structure": "a calculated one from the Alexandria database"}, "values": {"electron_mass_mₑ": 0.41, "electron_masses_by_direction_mₑ": {"along a": 0.33, "along c": 0.34, "along b": 0.75}, "electron_density_of_states_mass_mₑ": 0.41, "effective_density_of_conduction_states_at_300_K_per_cm3": 6.7e+18, "conduction_bottom_at": "Γ", "distance_to_the_next_conduction_band_eV": 0.68, "hole_mass_mₑ": 2.2, "hole_masses_by_direction_mₑ": {"along a": 1.4, "along b": 1.7, "along c": 18}, "hole_density_of_states_mass_mₑ": 6.6, "effective_density_of_valence_states_at_300_K_per_cm3": 4.2e+20, "valence_top_at": "near k = (0.43, 0, 0.34)", "distance_to_the_next_valence_band_eV": 0.0}, "ground_state": {"method": "r²SCAN+rVV10", "program": "dft", "energy_above_hull_meV_per_atom": 28, "magnetic_order": "none"}, "notes_on_the_results": {"notes": ["The remaining notes are on the crystal's structure and ground state.", "The crystal's strongest bonds, judged by their lengths, formed layers before its relaxation, and now form a three-dimensional network."]}, "run_times": {"this_property": ["r²SCAN+rVV10 single point with band energies, 6 runs (12 atoms, 36 k-points): from 6 s (bands at 35 k-points) to 21 s (bands at 320 k-points) on 16 vCPUs (Intel Xeon), summing to 82 s.", "r²SCAN+rVV10 single point with band energies (12 atoms, 36 k-points, bands at 1 k-point): 12 s on 4 vCPUs (Intel Xeon).", "BoltzTraP2, band interpolation and Boltzmann transport (12 atoms, 6 bands, 576 irreducible k-points): 18 s on 4 vCPUs (AMD EPYC).", "Together these used 24 vCPU-minutes."]}}